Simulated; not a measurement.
{"formula": "Rb2Mo2O5(C2O4)2·2H2O", "space_group": "P2_1/c", "property": "electric field gradients and quadrupole couplings", "method": {"name": "r²SCAN+U+rVV10 (U = 2.7 eV on Mo)", "program": "dft", "known_error": "In our tests on 74 crystals, none a known magnet or with a U, 83 quadrupole couplings lay typically 10% from the measured ones, but small ones can be far off, and in four salts with nearly degenerate d orbitals Fe's Mössbauer splittings were mostly 1.6 to 3 times too large."}, "notes": ["The gradients are for atoms at rest. Vzz is the tensor's principal value of largest size. A coupling is the size of eQVzz/h, for the isotope's tabulated quadrupole moment Q (Stone, IAEA, INDC(NDS)-0833, 2021). A site's number counts its element's sites in the structure's order.", "Our tests had no ²H. Where water or a CH₃, NH₃ or NH₄ group turns, a measured coupling is an average, and can be far smaller.", "The remaining notes are on the crystal's structure and ground state.", "In our tests on oxides, the gap in r²SCAN with a U missed measured ones by 0.5 eV on average, and was about as often too wide as too narrow."], "caution": "Some of these results are doubtful; see the notes after them.", "structure": {"cell": {"a": 7.519, "b": 14.277, "c": 6.64, "beta": 93.18}, "sites": [["Rb", "4e", 0.1922, 0.1332, 0.3573], ["Mo", "4e", 0.1051, 0.6072, 0.6213], ["H", "4e", 0.2572, 0.6796, 0.2641], ["H", "4e", 0.2839, 0.5676, 0.2623], ["C", "4e", 0.4632, 0.6779, 0.7559], ["C", "4e", 0.4885, 0.5705, 0.7386], ["O", "2a", 0, 0, 0], ["O", "4e", 0.0362, 0.196, 0.9524], ["O", "4e", 0.0694, 0.5861, 0.8678], ["O", "4e", 0.2117, 0.6198, 0.3121], ["O", "4e", 0.3062, 0.7057, 0.688], ["O", "4e", 0.3537, 0.5284, 0.6558], ["O", "4e", 0.3716, 0.0346, 0.6945], ["O", "4e", 0.4209, 0.2292, 0.6716]], "relaxed_in": "r²SCAN+U+rVV10 (U = 2.7 eV on Mo)", "starting_structure": "a calculated one from the Materials Project"}, "values": {"sites": {"Rb": {"Vzz_1e21_V_per_m2": 1.94, "asymmetry": 0.74, "Vzz_axis": "at 89° to its shortest bond (to O)", "isotope": "87Rb", "quadrupole_coupling_size_MHz": 6.25, "highest_NQR_line_MHz": 3.4}, "Mo": {"Vzz_1e21_V_per_m2": -10.2, "asymmetry": 0.69, "isotope": "95Mo", "quadrupole_coupling_size_MHz": 5.41, "highest_NQR_line_MHz": 1.5}, "H1": {"Vzz_1e21_V_per_m2": 3.41, "asymmetry": 0.13, "isotope": "2H", "quadrupole_coupling_size_MHz": 0.236, "highest_NQR_line_MHz": 0.184}, "H2": {"Vzz_1e21_V_per_m2": 3.01, "asymmetry": 0.15, "isotope": "2H", "quadrupole_coupling_size_MHz": 0.208, "highest_NQR_line_MHz": 0.164}, "C1": {"Vzz_1e21_V_per_m2": 3.6, "asymmetry": 0.67}, "C2": {"Vzz_1e21_V_per_m2": 3.55, "asymmetry": 0.4}, "O1": {"Vzz_1e21_V_per_m2": 6.09, "asymmetry": 0.47, "isotope": "17O", "quadrupole_coupling_size_MHz": 3.77, "highest_NQR_line_MHz": 1.09}, "O2": {"Vzz_1e21_V_per_m2": 4.88, "asymmetry": 0.17, "isotope": "17O", "quadrupole_coupling_size_MHz": 3.02, "highest_NQR_line_MHz": 0.901}, "O3": {"Vzz_1e21_V_per_m2": 5.0, "asymmetry": 0.05, "isotope": "17O", "quadrupole_coupling_size_MHz": 3.1, "highest_NQR_line_MHz": 0.929}, "O4": {"Vzz_1e21_V_per_m2": -13.2, "asymmetry": 0.66, "isotope": "17O", "quadrupole_coupling_size_MHz": 8.18, "highest_NQR_line_MHz": 2.29}, "O5": {"Vzz_1e21_V_per_m2": 10.1, "asymmetry": 0.35, "isotope": "17O", "quadrupole_coupling_size_MHz": 6.27, "highest_NQR_line_MHz": 1.84}, "O6": {"Vzz_1e21_V_per_m2": 9.75, "asymmetry": 0.86, "isotope": "17O", "quadrupole_coupling_size_MHz": 6.03, "highest_NQR_line_MHz": 1.63}, "O7": {"Vzz_1e21_V_per_m2": -13.6, "asymmetry": 0.25, "isotope": "17O", "quadrupole_coupling_size_MHz": 8.45, "highest_NQR_line_MHz": 2.5}, "O8": {"Vzz_1e21_V_per_m2": -14.8, "asymmetry": 0.01, "isotope": "17O", "quadrupole_coupling_size_MHz": 9.16, "highest_NQR_line_MHz": 2.75}}}, "ground_state": {"method": "r²SCAN+U+rVV10", "program": "dft", "energy_above_hull_meV_per_atom": 92, "magnetic_order": "none"}, "notes_on_the_results": {"notes": ["Where the asymmetry is near 1, Vzz's sign and axis say little."]}, "run_times": {"this_property": ["r²SCAN+U+rVV10 single point with electric field gradients (54 atoms, 60 k-points): 52 s on 16 vCPUs (Intel Xeon)."]}}